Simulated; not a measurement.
{"formula": "CaPtIn2", "space_group": "Cmcm", "property": "electric field gradients and quadrupole couplings", "method": {"name": "r²SCAN", "program": "dft", "known_error": "In our tests on 74 crystals, 83 quadrupole couplings of various elements lay typically 10% from the measured ones, and within 25% four times in five, though small ones can be far off."}, "notes": ["The gradients are for atoms at rest. Vzz is the tensor's principal value of largest size. A coupling is the size of eQVzz/h, for the isotope's tabulated quadrupole moment Q (Stone, IAEA, INDC(NDS)-0833, 2021).", "Spin–orbit coupling is left out, which can move the gradients at and beside Pt and In. In our tests it moved some heavy elements' by next to nothing, and Bi's in Bi₂Se₃ by over half."], "caution": "Some of these results are doubtful; see the notes after them.", "structure": {"cell": {"a": 4.426, "b": 10.47, "c": 7.83}, "sites": [["Ca", "4c", 0, 0.0669, 0.25], ["Pt", "4c", 0, 0.783, 0.25], ["In", "8f", 0, 0.3554, 0.0521]], "relaxed_in": "r²SCAN", "starting_structure": "a calculated one from the Materials Project"}, "values": {"sites": {"Ca": {"Vzz_1e21_V_per_m2": 3.31, "asymmetry": 0.86, "isotope": "43Ca", "quadrupole_coupling_size_MHz": 3.26, "highest_NQR_line_MHz": 0.644}, "Pt": {"Vzz_1e21_V_per_m2": null}, "In": {"Vzz_1e21_V_per_m2": 7.72, "asymmetry": 0.3, "Vzz_axis": "along b", "isotope": "115In", "quadrupole_coupling_size_MHz": 144, "highest_NQR_line_MHz": 23.9}}}, "ground_state": {"method": "r²SCAN", "program": "dft", "energy_above_hull_meV_per_atom": 0, "magnetic_order": "none"}, "notes_on_the_results": {"notes": ["In 10²¹ V/m², Vzz comes out as +10.9 (asymmetry 0.61) at Pt. That isn't given as a value, since it's what is left of large parts that cancel, on which our codes have disagreed.", "By Löwdin's projections, In's p orbital along the axis of Vzz holds 0.71 electrons, and the two across it 0.78 each on average. These counts move charge from anions to cations, so they compare only between sites with like neighbours, and to about 0.03 electron. So small an imbalance says little about the gradient.", "At Ca, a coarser mesh of k-points may change the gradient by up to a quarter, or by 0.04 × 10²¹ V/m² where it is small.", "Where the asymmetry is near 1, Vzz's sign and axis say little."]}, "run_times": {"this_property": ["r²SCAN single point with electric field gradients, 2 runs (8 atoms): 15 s (1,024 k-points) and 23 s (2,240 k-points) on 16 vCPUs (Intel Xeon).", "r²SCAN single point (8 atoms, 540 k-points): 15 s on 4 vCPUs (AMD EPYC).", "Together these used 11 vCPU-minutes."]}}